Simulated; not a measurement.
{"formula": "Pd2Ga2Al", "space_group": "P-3m1", "property": "shifts of the vibrations at Γ with pressure", "method": {"name": "harmonic modes at Γ, from force constants by perturbation theory in r²SCAN, in cells with 2% less and more volume, with the shape and atoms relaxed", "program": "The DFT code, with our own scripts for the modes and their slopes", "known_error": "In our only test on a metal, Sb, the slope was nearly twice the measured one, while in 14 insulators without moments, half of 62 measured slopes, all under 10 cm⁻¹ per GPa, were met within 0.4."}, "notes": ["A Grüneisen parameter is −d ln ν/d ln V, and a slope is that times the frequency over the bulk modulus, both at zero pressure and 0 K.", "In our tests, two codes' Grüneisen parameters differed by up to 0.15 for lines above 170 cm⁻¹, and mostly by up to 0.4 for those from 90 to 150, and none under 90 was compared. For a line near 90 cm⁻¹ that pressure softens fast, they were −5.9 and −4.4.", "In our tests on 20 non-magnetic metals in r²SCAN, 1.5 times the k-points along each axis changed the highest line's Grüneisen parameter by 3% or less in 18, and by 10 and 14% in the other two.", "The k-points can move a metal's low modes far: in our tests a denser mesh raised one by half in one metal, and made a large imaginary one real in another."], "caution": "Some of these results are doubtful; see the notes after them.", "structure": {"cell": {"a": 4.239, "c": 5.148}, "sites": [["Pd", "2d", "1/3", "2/3", 0.1504], ["Ga", "2d", "1/3", "2/3", 0.6404], ["Al", "1a", 0, 0, 0]], "relaxed_in": "r²SCAN", "starting_structure": "a calculated one from the Alexandria database"}, "values": {"highest_mode_slope_cm-1_per_GPa": 5.2, "highest_mode_gruneisen_parameter": 2.23, "least_gruneisen_parameter_of_modes_from_50_cm-1": 1.2, "modes": [{"frequency_cm-1": 115, "symmetry": "Eg", "allowed_in": "Raman", "gruneisen_parameter": 1.6, "slope_cm-1_per_GPa": 1.4, "kinetic_energy_and_motion": "Ga 65%, Pd 35%"}, {"frequency_cm-1": 118, "symmetry": "Eu", "allowed_in": "infrared", "gruneisen_parameter": 3.1, "slope_cm-1_per_GPa": 2.7, "kinetic_energy_and_motion": "Ga 63%, Pd 35%"}, {"frequency_cm-1": 140, "symmetry": "A1g", "allowed_in": "Raman", "gruneisen_parameter": 2.0, "slope_cm-1_per_GPa": 2.1, "kinetic_energy_and_motion": "Pd 66%, Ga 34%"}, {"frequency_cm-1": 163, "symmetry": "A2u", "allowed_in": "infrared", "gruneisen_parameter": 1.2, "slope_cm-1_per_GPa": 1.5, "kinetic_energy_and_motion": "Al 90%"}, {"frequency_cm-1": 170, "symmetry": "Eg", "allowed_in": "Raman", "gruneisen_parameter": 2.49, "slope_cm-1_per_GPa": 3.2, "kinetic_energy_and_motion": "Pd 65%, Ga 35%"}, {"frequency_cm-1": 225, "symmetry": "A2u", "allowed_in": "infrared", "gruneisen_parameter": 1.98, "slope_cm-1_per_GPa": 3.4, "kinetic_energy_and_motion": "Ga 63%, Pd 34%"}, {"frequency_cm-1": 228, "symmetry": "A1g", "allowed_in": "Raman", "gruneisen_parameter": 1.98, "slope_cm-1_per_GPa": 3.4, "kinetic_energy_and_motion": "Ga 66%, Pd 34%"}, {"frequency_cm-1": 304, "symmetry": "Eu", "allowed_in": "infrared", "gruneisen_parameter": 2.23, "slope_cm-1_per_GPa": 5.2, "kinetic_energy_and_motion": "Al 91%"}], "bulk_modulus_GPa": 132, "percent_change_of_axes_for_1_percent_of_volume": {"a": 0.38, "c": 0.24}}, "ground_state": {"method": "r²SCAN", "program": "dft", "energy_above_hull_meV_per_atom": 11, "magnetic_order": "none"}, "notes_on_the_results": {"notes": ["If it's really a metal, free electrons largely hide the infrared lines.", "A separate calculation of its harmonic spectrum, by frozen waves, found no imaginary mode at its own wavevectors."]}, "run_times": {"this_property": ["r²SCAN relaxation in a fixed cell, 5 runs (5 atoms, 1,152 k-points): from 6 s (2 steps) to 11 s (4 steps) on 16 vCPUs (Intel Xeon), summing to 40 s.", "r²SCAN DFPT Γ-point phonons with their ground state, 3 runs (5 atoms, 1,152 k-points): 1.7 to 2.4 min each on 16 vCPUs (Intel Xeon), summing to 5.9 min.", "Together these used 1.8 vCPU-hours."]}}